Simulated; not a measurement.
{"formula": "Sr2Cu(BO3)2", "space_group": "P2_1/c", "property": "shifts of the vibrations at Γ with pressure", "method": {"name": "harmonic modes at Γ, from force constants by displacements in r²SCAN, in cells with 2% less and more volume, with the shape and atoms relaxed, in the same magnetic order", "program": "The DFT code, with our own scripts for the modes and their slopes", "known_error": "We haven't tested a magnet's slopes against measurement, but in 14 insulators without moments, half of 62 measured slopes, all under 10 cm⁻¹ per GPa, were met within 0.4."}, "notes": ["A Grüneisen parameter is −d ln ν/d ln V, and a slope is that times the frequency over the bulk modulus, both at zero pressure and 0 K.", "In our tests, two codes' Grüneisen parameters differed by up to 0.15 for lines above 170 cm⁻¹, and mostly by up to 0.4 for those from 90 to 150, and none under 90 was compared. For a line near 90 cm⁻¹ that pressure softens fast, they were −5.9 and −4.4.", "Polar modes are taken at their transverse frequencies.", "The cell's angles change too, so the axes' changes needn't add up to the volume's.", "The remaining notes are on the crystal's structure and ground state.", "r²SCAN can choose the wrong magnetic order, or give one to a crystal that really has none."], "caution": "The crystal's structure or ground state is in some doubt; see the notes after the results.", "values": {"highest_mode_slope_cm-1_per_GPa": 6.1, "highest_mode_gruneisen_parameter": 0.36, "least_gruneisen_parameter_of_modes_from_50_cm-1": -1.6, "modes": [{"frequency_cm-1": 77, "symmetry": "Ag", "allowed_in": "Raman", "gruneisen_parameter": -1.6, "slope_cm-1_per_GPa": -1.6, "kinetic_energy_and_motion": "Sr 46%, O 45%"}, {"frequency_cm-1": 95, "symmetry": "Au", "allowed_in": "infrared", "gruneisen_parameter": -1.1, "slope_cm-1_per_GPa": -1.4, "kinetic_energy_and_motion": "Sr 76%, O 18%"}, {"frequency_cm-1": 104, "symmetry": "Au", "allowed_in": "infrared", "gruneisen_parameter": -0.1, "slope_cm-1_per_GPa": -0.1, "kinetic_energy_and_motion": "Sr 58%, Cu 21%, O 21%"}, {"frequency_cm-1": 120, "symmetry": "Bg", "allowed_in": "Raman", "gruneisen_parameter": 0.0, "slope_cm-1_per_GPa": 0.0, "kinetic_energy_and_motion": "Sr 75%, O 20%"}, {"frequency_cm-1": 122, "symmetry": "Ag", "allowed_in": "Raman", "gruneisen_parameter": 2.1, "slope_cm-1_per_GPa": 3.3, "kinetic_energy_and_motion": "Sr 95%"}, {"frequency_cm-1": 133, "symmetry": "Bg", "allowed_in": "Raman", "gruneisen_parameter": 1.1, "slope_cm-1_per_GPa": 1.9, "kinetic_energy_and_motion": "Sr 87%"}, {"frequency_cm-1": 136, "symmetry": "Bu", "allowed_in": "infrared", "gruneisen_parameter": 1.9, "slope_cm-1_per_GPa": 3.4, "kinetic_energy_and_motion": "Sr 44%, O 36%, Cu 19%"}, {"frequency_cm-1": 144, "symmetry": "Bu", "allowed_in": "infrared", "gruneisen_parameter": 2.4, "slope_cm-1_per_GPa": 4.5, "kinetic_energy_and_motion": "Sr 49%, Cu 33%, O 16%"}, {"frequency_cm-1": 145, "symmetry": "Au", "allowed_in": "infrared", "gruneisen_parameter": 0.7, "slope_cm-1_per_GPa": 1.3, "kinetic_energy_and_motion": "Cu 69%, O 18%"}, {"frequency_cm-1": 151, "symmetry": "Ag", "allowed_in": "Raman", "gruneisen_parameter": 1.5, "slope_cm-1_per_GPa": 2.9, "kinetic_energy_and_motion": "Sr 71%, O 24%"}, {"frequency_cm-1": 155, "symmetry": "Au", "allowed_in": "infrared", "gruneisen_parameter": 1.8, "slope_cm-1_per_GPa": 3.6, "kinetic_energy_and_motion": "Sr 40%, Cu 34%, O 22%"}, {"frequency_cm-1": 159, "symmetry": "Bg", "allowed_in": "Raman", "gruneisen_parameter": 0.9, "slope_cm-1_per_GPa": 1.8, "kinetic_energy_and_motion": "Sr 79%, O 18%"}, {"frequency_cm-1": 162, "symmetry": "Ag", "allowed_in": "Raman", "gruneisen_parameter": 2.0, "slope_cm-1_per_GPa": 4.1, "kinetic_energy_and_motion": "Sr 46%, O 45%"}, {"frequency_cm-1": 163, "symmetry": "Au", "allowed_in": "infrared", "gruneisen_parameter": 1.3, "slope_cm-1_per_GPa": 2.6, "kinetic_energy_and_motion": "Cu 41%, O 35%, Sr 20%"}, {"frequency_cm-1": 165, "symmetry": "Bg", "allowed_in": "Raman", "gruneisen_parameter": 2.2, "slope_cm-1_per_GPa": 4.6, "kinetic_energy_and_motion": "O 62%, Sr 34%"}, {"frequency_cm-1": 166, "symmetry": "Bu", "allowed_in": "infrared", "gruneisen_parameter": 1.0, "slope_cm-1_per_GPa": 2.2, "kinetic_energy_and_motion": "Cu 50%, Sr 34%, O 16%"}, {"frequency_cm-1": 181, "symmetry": "Bu", "allowed_in": "infrared", "gruneisen_parameter": 1.13, "slope_cm-1_per_GPa": 2.6, "kinetic_energy_and_motion": "Sr 41%, O 33%, Cu 24%"}, {"frequency_cm-1": 190, "symmetry": "Ag", "allowed_in": "Raman", "gruneisen_parameter": 2.18, "slope_cm-1_per_GPa": 5.4, "kinetic_energy_and_motion": "O 64%, Sr 28%; shifts BO₃ groups"}, {"frequency_cm-1": 200, "symmetry": "Au", "allowed_in": "infrared", "gruneisen_parameter": 1.44, "slope_cm-1_per_GPa": 3.7, "kinetic_energy_and_motion": "O 50%, Sr 32%"}, {"frequency_cm-1": 213, "symmetry": "Bg", "allowed_in": "Raman", "gruneisen_parameter": 1.41, "slope_cm-1_per_GPa": 3.9, "kinetic_energy_and_motion": "O 74%, Sr 20%"}, {"frequency_cm-1": 214, "symmetry": "Bu", "allowed_in": "infrared", "gruneisen_parameter": 0.87, "slope_cm-1_per_GPa": 2.4, "kinetic_energy_and_motion": "O 65%"}, {"frequency_cm-1": 231, "symmetry": "Au", "allowed_in": "infrared", "gruneisen_parameter": 1.19, "slope_cm-1_per_GPa": 3.5, "kinetic_energy_and_motion": "O 78%; turns BO₃ groups"}, {"frequency_cm-1": 234, "symmetry": "Ag", "allowed_in": "Raman", "gruneisen_parameter": 1.02, "slope_cm-1_per_GPa": 3.1, "kinetic_energy_and_motion": "O 92%; turns BO₃ groups"}, {"frequency_cm-1": 252, "symmetry": "Bu", "allowed_in": "infrared", "gruneisen_parameter": 0.85, "slope_cm-1_per_GPa": 2.8, "kinetic_energy_and_motion": "O 55%, Cu 25%"}, {"frequency_cm-1": 253, "symmetry": "Ag", "allowed_in": "Raman", "gruneisen_parameter": 1.12, "slope_cm-1_per_GPa": 3.7, "kinetic_energy_and_motion": "O 88%; turns BO₃ groups"}, {"frequency_cm-1": 254, "symmetry": "Bg", "allowed_in": "Raman", "gruneisen_parameter": 1.69, "slope_cm-1_per_GPa": 5.5, "kinetic_energy_and_motion": "O 85%"}, {"frequency_cm-1": 267, "symmetry": "Au", "allowed_in": "infrared", "gruneisen_parameter": 1.31, "slope_cm-1_per_GPa": 4.5, "kinetic_energy_and_motion": "O 66%, B 17%; shifts BO₃ groups"}, {"frequency_cm-1": 276, "symmetry": "Bu", "allowed_in": "infrared", "gruneisen_parameter": 0.79, "slope_cm-1_per_GPa": 2.8, "kinetic_energy_and_motion": "O 76%"}, {"frequency_cm-1": 278, "symmetry": "Bu", "allowed_in": "infrared", "gruneisen_parameter": 0.65, "slope_cm-1_per_GPa": 2.3, "kinetic_energy_and_motion": "O 59%, Cu 35%"}, {"frequency_cm-1": 293, "symmetry": "Ag", "allowed_in": "Raman", "gruneisen_parameter": 1.49, "slope_cm-1_per_GPa": 5.7, "kinetic_energy_and_motion": "O 86%; shifts BO₃ groups"}, {"frequency_cm-1": 295, "symmetry": "Bg", "allowed_in": "Raman", "gruneisen_parameter": 1.57, "slope_cm-1_per_GPa": 6.0, "kinetic_energy_and_motion": "O 99%; turns BO₃ groups"}, {"frequency_cm-1": 302, "symmetry": "Au", "allowed_in": "infrared", "gruneisen_parameter": 1.05, "slope_cm-1_per_GPa": 4.1, "kinetic_energy_and_motion": "O 94%; turns BO₃ groups"}, {"frequency_cm-1": 339, "symmetry": "Bg", "allowed_in": "Raman", "gruneisen_parameter": 0.96, "slope_cm-1_per_GPa": 4.2, "kinetic_energy_and_motion": "O 84%, B 16%; shifts BO₃ groups"}, {"frequency_cm-1": 370, "symmetry": "Bu", "allowed_in": "infrared", "gruneisen_parameter": 1.41, "slope_cm-1_per_GPa": 6.7, "kinetic_energy_and_motion": "O 67%, Cu 24%"}, {"frequency_cm-1": 381, "symmetry": "Au", "allowed_in": "infrared", "gruneisen_parameter": 1.37, "slope_cm-1_per_GPa": 6.8, "kinetic_energy_and_motion": "O 55%, Cu 35%; stretches Cu–O"}, {"frequency_cm-1": 396, "symmetry": "Bg", "allowed_in": "Raman", "gruneisen_parameter": 0.63, "slope_cm-1_per_GPa": 3.2, "kinetic_energy_and_motion": "O 81%, B 19%; shifts BO₃ groups"}, {"frequency_cm-1": 419, "symmetry": "Ag", "allowed_in": "Raman", "gruneisen_parameter": 0.73, "slope_cm-1_per_GPa": 4.0, "kinetic_energy_and_motion": "O 96%; turns BO₃ groups"}, {"frequency_cm-1": 427, "symmetry": "Au", "allowed_in": "infrared", "gruneisen_parameter": 0.62, "slope_cm-1_per_GPa": 3.4, "kinetic_energy_and_motion": "O 64%, Cu 30%; stretches Cu–O"}, {"frequency_cm-1": 430, "symmetry": "Bu", "allowed_in": "infrared", "gruneisen_parameter": 0.68, "slope_cm-1_per_GPa": 3.8, "kinetic_energy_and_motion": "O 71%, Cu 22%; turns BO₃ groups"}, {"frequency_cm-1": 576, "symmetry": "Ag", "allowed_in": "Raman", "gruneisen_parameter": 0.28, "slope_cm-1_per_GPa": 2.1, "kinetic_energy_and_motion": "O 89%; bends BO₃ groups"}, {"frequency_cm-1": 596, "symmetry": "Au", "allowed_in": "infrared", "gruneisen_parameter": 0.34, "slope_cm-1_per_GPa": 2.7, "kinetic_energy_and_motion": "O 87%; bends BO₃ groups"}, {"frequency_cm-1": 603, "symmetry": "Bg", "allowed_in": "Raman", "gruneisen_parameter": 0.29, "slope_cm-1_per_GPa": 2.2, "kinetic_energy_and_motion": "O 90%; bends BO₃ groups"}, {"frequency_cm-1": 603, "symmetry": "Bu", "allowed_in": "infrared", "gruneisen_parameter": 0.38, "slope_cm-1_per_GPa": 2.9, "kinetic_energy_and_motion": "O 81%, B 16%; bends BO₃ groups"}, {"frequency_cm-1": 608, "symmetry": "Bg", "allowed_in": "Raman", "gruneisen_parameter": 0.5, "slope_cm-1_per_GPa": 3.9, "kinetic_energy_and_motion": "O 94%; bends BO₃ groups"}, {"frequency_cm-1": 615, "symmetry": "Ag", "allowed_in": "Raman", "gruneisen_parameter": 0.4, "slope_cm-1_per_GPa": 3.2, "kinetic_energy_and_motion": "O 92%; bends BO₃ groups"}, {"frequency_cm-1": 623, "symmetry": "Bu", "allowed_in": "infrared", "gruneisen_parameter": 0.45, "slope_cm-1_per_GPa": 3.6, "kinetic_energy_and_motion": "O 89%; bends BO₃ groups"}, {"frequency_cm-1": 626, "symmetry": "Au", "allowed_in": "infrared", "gruneisen_parameter": 0.44, "slope_cm-1_per_GPa": 3.6, "kinetic_energy_and_motion": "O 91%; bends BO₃ groups"}, {"frequency_cm-1": 703, "symmetry": "Ag", "allowed_in": "Raman", "gruneisen_parameter": -0.14, "slope_cm-1_per_GPa": -1.3, "kinetic_energy_and_motion": "B 76%, O 24%; bends BO₃ groups"}, {"frequency_cm-1": 709, "symmetry": "Bu", "allowed_in": "infrared", "gruneisen_parameter": -0.07, "slope_cm-1_per_GPa": -0.7, "kinetic_energy_and_motion": "B 70%, O 29%; bends BO₃ groups"}, {"frequency_cm-1": 766, "symmetry": "Bg", "allowed_in": "Raman", "gruneisen_parameter": 0.09, "slope_cm-1_per_GPa": 0.9, "kinetic_energy_and_motion": "B 74%, O 26%; bends BO₃ groups"}, {"frequency_cm-1": 767, "symmetry": "Au", "allowed_in": "infrared", "gruneisen_parameter": 0.1, "slope_cm-1_per_GPa": 1.0, "kinetic_energy_and_motion": "B 74%, O 26%; bends BO₃ groups"}, {"frequency_cm-1": 903, "symmetry": "Bg", "allowed_in": "Raman", "gruneisen_parameter": 0.29, "slope_cm-1_per_GPa": 3.4, "kinetic_energy_and_motion": "O 99%; stretches B–O symmetrically"}, {"frequency_cm-1": 919, "symmetry": "Bu", "allowed_in": "infrared", "gruneisen_parameter": 0.32, "slope_cm-1_per_GPa": 3.8, "kinetic_energy_and_motion": "O 99%; stretches B–O symmetrically"}, {"frequency_cm-1": 924, "symmetry": "Au", "allowed_in": "infrared", "gruneisen_parameter": 0.33, "slope_cm-1_per_GPa": 3.9, "kinetic_energy_and_motion": "O 99%; stretches B–O symmetrically"}, {"frequency_cm-1": 926, "symmetry": "Ag", "allowed_in": "Raman", "gruneisen_parameter": 0.34, "slope_cm-1_per_GPa": 4.1, "kinetic_energy_and_motion": "O 100%; stretches B–O symmetrically"}, {"frequency_cm-1": 1169, "symmetry": "Ag", "allowed_in": "Raman", "gruneisen_parameter": 0.35, "slope_cm-1_per_GPa": 5.3, "kinetic_energy_and_motion": "B 74%, O 26%; stretches B–O antisymmetrically"}, {"frequency_cm-1": 1177, "symmetry": "Au", "allowed_in": "infrared", "gruneisen_parameter": 0.37, "slope_cm-1_per_GPa": 5.7, "kinetic_energy_and_motion": "B 76%, O 24%; stretches B–O antisymmetrically"}, {"frequency_cm-1": 1189, "symmetry": "Bu", "allowed_in": "infrared", "gruneisen_parameter": 0.33, "slope_cm-1_per_GPa": 5.2, "kinetic_energy_and_motion": "B 72%, O 28%; stretches B–O antisymmetrically"}, {"frequency_cm-1": 1279, "symmetry": "Bg", "allowed_in": "Raman", "gruneisen_parameter": 0.36, "slope_cm-1_per_GPa": 6.0, "kinetic_energy_and_motion": "B 72%, O 28%; stretches B–O antisymmetrically"}, {"frequency_cm-1": 1293, "symmetry": "Au", "allowed_in": "infrared", "gruneisen_parameter": 0.36, "slope_cm-1_per_GPa": 6.1, "kinetic_energy_and_motion": "B 74%, O 26%; stretches B–O antisymmetrically"}, {"frequency_cm-1": 1295, "symmetry": "Bu", "allowed_in": "infrared", "gruneisen_parameter": 0.4, "slope_cm-1_per_GPa": 6.6, "kinetic_energy_and_motion": "B 75%, O 25%; stretches B–O antisymmetrically"}, {"frequency_cm-1": 1320, "symmetry": "Bg", "allowed_in": "Raman", "gruneisen_parameter": 0.36, "slope_cm-1_per_GPa": 6.1, "kinetic_energy_and_motion": "B 72%, O 28%; stretches B–O antisymmetrically"}, {"frequency_cm-1": 1320, "symmetry": "Ag", "allowed_in": "Raman", "gruneisen_parameter": 0.36, "slope_cm-1_per_GPa": 6.1, "kinetic_energy_and_motion": "B 74%, O 26%; stretches B–O antisymmetrically"}], "bulk_modulus_GPa": 77, "percent_change_of_axes_for_1_percent_of_volume": {"a": 0.67, "b": -0.01, "c": 0.56}}, "structure": {"cell": {"a": 5.727, "b": 8.822, "c": 6.011, "beta": 116.65}, "sites": [["Sr", "4e", 0.3287, 0.1047, 0.6614], ["Cu", "2a", 0, 0, 0], ["B", "4e", 0.1971, 0.7481, 0.3396], ["O", "4e", 0.0353, 0.1864, 0.1853], ["O", "4e", 0.2058, 0.5941, 0.8186], ["O", "4e", 0.4116, 0.6632, 0.3846]], "relaxed_in": "r²SCAN", "starting_structure": "a measured one from the Crystallography Open Database"}, "ground_state": {"method": "r²SCAN", "program": "dft", "energy_above_hull_meV_per_atom": 0, "magnetic_order": "ferromagnetic", "kind_of_order_is_decided_in_this_method": false}, "notes_on_the_results": {"notes": ["A separate calculation of its harmonic spectrum, by frozen waves, found no imaginary mode at its own wavevectors.", "The remaining notes are on the crystal's structure and ground state.", "The magnetic order is undecided, since the lowest states are too close to rank with confidence.", "The gap depends on the order: in r²SCAN and on the same k-points, another state, with opposed spins and no net moment, has a gap that is 0.13 eV wider.", "Without a U, the gap in r²SCAN of a compound with moments on an open d shell can be several times too narrow."]}, "run_times": {"this_property": ["r²SCAN relaxation in a fixed cell, 7 runs (22 atoms, 144 k-points, spin-polarised): from 30 s (3 steps) to 53 s (5 steps) on 16 vCPUs (AMD EPYC), summing to 4.6 min.", "r²SCAN finite-difference Γ-point phonons with their ground state, 3 runs (22 atoms, 60 k-points, spin-polarised): 5.7 to 6.0 min each on 16 vCPUs (AMD EPYC), summing to 18 min.", "Together these used 5.9 vCPU-hours."]}}